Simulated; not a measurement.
{"formula": "TiPt2Zn2Ga", "space_group": "Pmc2_1", "property": "electric field gradients and quadrupole couplings", "method": {"name": "r²SCAN", "program": "dft", "known_error": "These runs use's own PAW data, which differ from the ground state's."}, "notes": ["The gradients are for atoms at rest. Vzz is the tensor's principal value of largest size. A coupling is the size of eQVzz/h, for the isotope's tabulated quadrupole moment Q (Stone, IAEA, INDC(NDS)-0833, 2021). A site's number counts its element's sites in the structure's order.", "Spin–orbit coupling is left out, which can move the gradients at and beside Pt. In our tests it moved some heavy elements' by next to nothing, and Bi's in Bi₂Se₃ by over half."], "caution": "Some of these results are doubtful; see the notes after them.", "structure": {"cell": {"a": 4.111, "b": 7.933, "c": 5.648}, "sites": [["Ti", "2a", 0, 0.101, 0], ["Pt", "2a", 0, 0.404, 0.1834], ["Pt", "2b", 0.5, 0.0747, 0.6927], ["Zn", "2a", 0, 0.2762, 0.5987], ["Zn", "2b", 0.5, 0.3982, 0.8639], ["Ga", "2b", 0.5, 0.2365, 0.3034]], "relaxed_in": "r²SCAN", "starting_structure": "a calculated one from the Alexandria database"}, "values": {"sites": {"Ti": {"Vzz_1e21_V_per_m2": 1.83, "asymmetry": 0.31, "isotope": "49Ti", "quadrupole_coupling_size_MHz": 10.9, "highest_NQR_line_MHz": 2.32}, "Pt1": {"Vzz_1e21_V_per_m2": -9.5, "asymmetry": 0.82, "Vzz_axis": "at 54° to its shortest bond (to Ga)"}, "Pt2": {"Vzz_1e21_V_per_m2": 22.0, "asymmetry": 0.55, "Vzz_axis": "at 36° to its shortest bond (to Ga)"}, "Zn1": {"Vzz_1e21_V_per_m2": -4.98, "asymmetry": 0.63, "isotope": "67Zn", "quadrupole_coupling_size_MHz": 14.7, "highest_NQR_line_MHz": 4.13}, "Zn2": {"Vzz_1e21_V_per_m2": -3.96, "asymmetry": 0.69, "isotope": "67Zn", "quadrupole_coupling_size_MHz": 11.7, "highest_NQR_line_MHz": 3.25}, "Ga": {"Vzz_1e21_V_per_m2": 7.25, "asymmetry": 0.01, "isotope": "69Ga", "quadrupole_coupling_size_MHz": 30.0, "highest_NQR_line_MHz": 15.0}}}, "ground_state": {"method": "r²SCAN", "program": "dft", "energy_above_hull_meV_per_atom": 82, "magnetic_order": "none"}, "notes_on_the_results": {"notes": ["By Löwdin's projections in the DFT code, Pt1's d orbitals hold 9.17 electrons, and dxy + dx²−y² − (dxz + dyz)/2 − dz² is +0.01, with z along the axis of Vzz; Pt2's d orbitals hold 9.01 electrons, and dxy + dx²−y² − (dxz + dyz)/2 − dz² is +0.01, with z along the axis of Vzz. These counts move charge from anions to cations, so they compare only between sites with like neighbours, and to about 0.03 electron. A positive imbalance makes Vzz more positive, but uneven p orbitals, which aren't counted, often outweigh it.", "The gradient at Pt1 and Pt2 is what is left of large parts that cancel.", "At Ti, Zn1, Zn2 and Ga, a coarser mesh of k-points may change the gradient by up to a quarter, or by 0.04 × 10²¹ V/m² where it is small.", "We haven't compared a gradient at Pt1 and Pt2 with measurement, so the known error doesn't cover it.", "Where the asymmetry is near 1, Vzz's sign and axis say little."]}, "run_times": {"this_property": ["r²SCAN single point with electric field gradients (12 atoms, 1,056 k-points): 2.2 min on 4 vCPUs (Intel Xeon).", "r²SCAN single point with electric field gradients on a coarser k-mesh as a check (12 atoms, 490 k-points): 82 s on 4 vCPUs (Intel Xeon).", "r²SCAN single point (12 atoms, 490 k-points): 24 s on 16 vCPUs (AMD EPYC).", "Together these used 21 vCPU-minutes."]}}